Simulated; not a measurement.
{"formula": "MgZn7Ga12", "space_group": "R-3", "property": "optical response and colour of a metal", "method": {"name": "r²SCAN", "program": "dft", "known_error": "In our tests on 21 metals, its reflectance near 633 nm missed the measured one by 4 percentage points in the median, but by 19 to 28 in copper, TiN and AuAl₂, and in an earlier test by 38 in VN."}, "notes": ["The spectrum is that of independent particles, without local fields or spin–orbit coupling. The free electrons' damping isn't calculated, but taken as 0.1 eV. The transitions between bands are smeared by 0.1 eV, and their lifetimes, which would smooth peaks and dips, are left out.", "A reflectance is a flat surface's at normal incidence, and the colour is that of its mirror reflection in daylight. They and ε are means over polarisations. The film is free-standing and has that mean ε, and the sunlight is AM1.5G. The sphere is far smaller than the wavelength, and a value for a range is a mean over photon energy.", "The lowest plasmon is taken as the first energy at which ε₁ rises through zero with an ε₂ under 2, or under 5 if that zero is sharp. The strongest peak of energy loss can lie far higher. Over 8 eV ε₁ often grazes zero, so the plasmon can be many eV wide, and another zero could have counted. Its energy hasn't been tested against measurement."], "structure": {"cell": {"a": 11.093, "c": 9.801}, "sites": [["Mg", "3a", 0, 0, 0], ["Zn", "3b", 0, 0, 0.5], ["Zn", "18f", 0.0051, 0.1383, 0.7276], ["Ga", "18f", 0.0552, 0.7948, 0.9195], ["Ga", "18f", 0.0448, 0.5038, 0.1527]], "relaxed_in": "r²SCAN", "starting_structure": "a calculated one from the Alexandria database"}, "values": {"unscreened_plasma_energy_of_free_electrons_eV": 6.13, "least_unscreened_plasma_energy_over_polarisations_eV": 6.0, "polarisation_of_plasmon_and_onset": "none, as they are those of the mean ε", "lowest_plasmon_eV": 13.35, "interband_onset_eV": null, "reflectance_percent": {"450 nm": 85, "550 nm": 84, "633 nm": 85, "650 nm": 85}, "permittivity_at_633_nm": {"ε1": -41, "ε2": 29}, "interband_ε2": {"0.5 eV": 233, "0.75 eV": 146, "1 eV": 100, "1.25 eV": 71, "1.5 eV": 53, "2 eV": 27, "3 eV": 9.5, "5 eV": 1.9}, "plasmonic_quality_−ε1/ε2_at_633_nm": 1.4, "colour_CIELAB": {"L*": 94, "a*": 0, "b*": 0, "C*": 0}, "sunlight_absorbed_by_an_opaque_piece_percent": 15, "daylight_through_a_10_nm_film_percent": 10, "width_of_hyperbolic_range_eV": 0.0, "absorption_of_a_small_sphere_in_water_um2_per_um3": {"400 to 700 nm": 4.7, "700 to 1350 nm": 1.3}, "mean_interband_ε2_from_800_to_2500_nm": 111}, "ground_state": {"method": "r²SCAN", "program": "dft", "energy_above_hull_meV_per_atom": 109, "magnetic_order": "none"}, "notes_on_the_results": {"notes": ["The free electrons' plasma energy is 6.13 eV (6.2 across c and 6.0 along c). With the transitions between bands, the lowest plasmon lies at 13.35 eV, where the mean ε₁ rises through zero and ε₂, with the free electrons' part, is 0.30.", "The mean ε₂ of the transitions between bands is already over 1 at 0.3 eV, the lowest energy that is looked at, so no onset is given. A clear window, in which it stays under 1 just above the plasmon, is looked for only where the plasmon lies under 5 eV.", "At 633 nm, depending on the polarisation, it reflects 85% across c and 83% along c, a contrast of 2 points.", "The absorption of a small sphere of it in water has no strong, clear peak between 0.5 and 5 eV, but rises to 51 μm² per μm³ by 5 eV. The sphere's plasmon needs ε₁ near −3.5 and a small ε₂."]}, "run_times": {"this_property": ["r²SCAN single point with independent-particle optics (20 atoms, 176 k-points, 230 bands, k·p interpolation between the k-points): 72 s on 16 vCPUs (Intel Xeon)."]}}